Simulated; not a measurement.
{"formula": "Ba3Co2O8", "space_group": "R-3m", "property": "electric field gradients and quadrupole couplings", "method": {"name": "r²SCAN+U (U = 2.3 eV on Co)", "program": "dft", "known_error": "In our tests on 74 crystals, none a known magnet or with a U, 83 quadrupole couplings lay typically 10% from the measured ones, but small ones can be far off, and in four salts with nearly degenerate d orbitals Fe's Mössbauer splittings were mostly 1.6 to 3 times too large."}, "notes": ["The gradients are for atoms at rest. Vzz is the tensor's principal value of largest size. A coupling is the size of eQVzz/h, for the isotope's tabulated quadrupole moment Q (Stone, IAEA, INDC(NDS)-0833, 2021). A site's number counts its element's sites in the structure's order.", "The remaining notes are on the crystal's structure and ground state.", "In a compound of low-spin Fe, Co or Ni without moments, the gap in r²SCAN+U can be too wide as well as too narrow."], "structure": {"cell": {"a": 5.666, "c": 21.543}, "sites": [["Ba", "3a", 0, 0, 0], ["Ba", "6c", 0, 0, 0.2086], ["Co", "6c", 0, 0, 0.4075], ["O", "6c", 0, 0, 0.3301], ["O", "18h", 0.1616, 0.8384, 0.5655]], "relaxed_in": "r²SCAN+U (U = 2.3 eV on Co)", "starting_structure": "a calculated one from the Alexandria database"}, "values": {"sites": {"Ba1": {"Vzz_1e21_V_per_m2": -18.5, "asymmetry": 0.0, "isotope": "137Ba", "quadrupole_coupling_size_MHz": 105, "highest_NQR_line_MHz": 52.7}, "Ba2": {"Vzz_1e21_V_per_m2": 0.86, "asymmetry": 0.0, "isotope": "137Ba", "quadrupole_coupling_size_MHz": 4.9, "highest_NQR_line_MHz": 2.45}, "Co": {"Vzz_1e21_V_per_m2": 3.44, "asymmetry": 0.0, "Vzz_axis": "along c (towards a neighbouring O)", "isotope": "59Co", "quadrupole_coupling_size_MHz": 34.9, "highest_NQR_line_MHz": 7.48}, "O1": {"Vzz_1e21_V_per_m2": 12.4, "asymmetry": 0.0, "isotope": "17O", "quadrupole_coupling_size_MHz": 7.65, "highest_NQR_line_MHz": 2.29}, "O2": {"Vzz_1e21_V_per_m2": 12.8, "asymmetry": 0.06, "isotope": "17O", "quadrupole_coupling_size_MHz": 7.93, "highest_NQR_line_MHz": 2.38}}}, "ground_state": {"method": "r²SCAN+U", "program": "dft", "energy_above_hull_meV_per_atom": 132, "magnetic_order": "none"}, "notes_on_the_results": {"notes": ["By Löwdin's projections, Co's d orbitals hold 7.09 electrons, and dxy + dx²−y² − (dxz + dyz)/2 − dz² is +0.11, with z along the axis of Vzz. These counts move charge from anions to cations, so they compare only between sites with like neighbours, and to about 0.03 electron. A positive imbalance makes Vzz more positive, but uneven p orbitals, which aren't counted, often outweigh it."]}, "run_times": {"this_property": ["r²SCAN+U single point with electric field gradients (13 atoms, 196 k-points): 34 s on 4 vCPUs (Intel Xeon).", "r²SCAN+U single point (13 atoms, 196 k-points): 17 s on 4 vCPUs (AMD EPYC).", "Together these used 3.4 vCPU-minutes."]}}